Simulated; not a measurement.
{"material": "amorphous La₀.₉Be₀.₁O₀.₈₈N₀.₃₈ on GaN", "family": "amorphous insulators on GaN and silicon carbide", "design": {"channel": "GaN", "host": "La", "guest": "Be", "share": 0.1, "nitrogen": 0.3}, "what": "one periodic stack of amorphous La₀.₉Be₀.₁O₀.₈₈N₀.₃₈ and GaN(0001), with two interfaces", "formula": "Be5Ga120La42H18N140O47", "method": "Quenched from the melt with the learned potential PET-MAD, and partly relaxed in r²SCAN with the channel's inner planes held. The barriers use this stack's line-up, HSE06 edges for the channel, and dielectric-dependent PBE0 edges for the vibrating glass. The channel is two mirrored halves, whose backs are capped with hydrogen and face each other across a gap.", "check_against_measurements": {"summary": "Barriers for holes were compared with 18 photoemission values from three groups, mostly of simple oxides on GaN. A change of insulator within one group's values was 0.63 eV off, against 1.03 eV for predicting no change, but among the metal oxides alone it was hardly better than predicting no change. Barriers for electrons failed the same check (1.6 eV off, no better than no change), and oxynitrides, the interface's own dipole and the other properties are unchecked.", "properties": {"barrier for holes": {"bar": "missed, with an error in a change of 0.63 eV, where 0.5 was allowed and predicting no change gives 1.03", "least_change_taken_as_resolved": "0.65 eV"}}, "failed": {"barrier for electrons": "an error in a change of 1.63 eV, against a bar of 0.50 and 1.60 for predicting no change"}}, "known_limit": "Against 12 measured cases on GaN and SiC, ten of this method's conduction edges were within about 0.8 eV, as often high as low. MgO's was about 3 eV too low, and that of an oxide of Al and Ti 1.5 eV too high. So a change in the barrier for electrons between insulators was no better than predicting none.", "caveats": ["By our own rule, a cell is partly crystallised if its cations' strongest Bragg peak is over half a perfect crystal's. Glassy ones have 0.15 to 0.4 of it, and some lie between.", "The hybrid's gaps of these glasses can miss those of real films by about 2 eV either way. Silica's is 9.9 eV against a measured 8.9 (Afanas'ev and Stesmans, 2000), and MgO's barriers on GaN are 2.3 eV for holes and 0.1 for electrons, against a measured 1.2 and 2.8 (Supardan and colleagues, 2019)."], "against_photoemission": "This very pair wasn't compared. In the check's La₂O₃ on GaN, the barrier for holes is 0.97 eV below one group's measured value. Nitrogen moves the valence edge, and this design may miss by another amount.", "quench_ps": 14.1, "partly_crystallised": false, "strongest_bragg_peak_of_the_cations": 0.26, "barriers_ev": {"electrons": 0.626, "holes": -0.617}, "r2scan_gap_at_one_k_point_ev": 1.475, "largest_force_left_ev_angstrom": 0.2, "structure_from_learned_potential": {"lattice_angstrom": [[9.567, 5.524, 0.0], [-9.567, 5.524, 0.0], [0.0, 0.0, 49.939]], "sites_fractional": [["Ga", 0.9888, 0.4916, 0.5604], ["Ga", 0.1641, 0.8276, 0.564], ["Ga", 0.999, 0.994, 0.5616], ["Ga", 0.1732, 0.3457, 0.5631], ["Ga", 0.3522, 0.6743, 0.5625], ["Ga", 0.327, 0.171, 0.5655], ["Ga", 0.5185, 0.5002, 0.5604], ["Ga", 0.6758, 0.8315, 0.5606], ["Ga", 0.5088, 0.0104, 0.5667], ["Ga", 0.6645, 0.3508, 0.5608], ["Ga", 0.8114, 0.6427, 0.5565], ["Ga", 0.8394, 0.1642, 0.563], ["N", 0.1707, 0.6616, 0.5516], ["N", 0.3315, 0.9998, 0.5526], ["N", 0.162, 0.1687, 0.5503], ["N", 0.3464, 0.5039, 0.5504], ["N", 0.5111, 0.845, 0.5501], ["N", 0.4899, 0.3234, 0.5472], ["N", 0.6639, 0.6686, 0.5448], ["N", 0.8368, 1.0, 0.5486], ["N", 0.6732, 0.1781, 0.5518], ["N", 0.8343, 0.4948, 0.5447], ["N", 0.9924, 0.8202, 0.5502], ["N", 0.0022, 0.3326, 0.549], ["Ga", 0.1674, 0.6662, 0.5107], ["Ga", 0.3342, 0.0011, 0.5117], ["Ga", 0.167, 0.1676, 0.5107], ["Ga", 0.335, 0.5003, 0.5103], ["Ga", 0.5018, 0.8359, 0.5105], ["Ga", 0.4981, 0.3313, 0.509], ["Ga", 0.6655, 0.6672, 0.5073], ["Ga", 0.8339, 0.0003, 0.5096], ["Ga", 0.6675, 0.1682, 0.5112], ["Ga", 0.8335, 0.4986, 0.5071], ["Ga", 0.9999, 0.8322, 0.51], ["Ga", 0.0001, 0.3325, 0.5099], ["N", 0.0, 0.5, 0.497], ["N", 0.1667, 0.8333, 0.497], ["N", 0.0, 0.0, 0.497], ["N", 0.1667, 0.3333, 0.497], ["N", 0.3333, 0.6667, 0.497], ["N", 0.3333, 0.1667, 0.497], ["N", 0.5, 0.5, 0.497], ["N", 0.6667, 0.8333, 0.497], ["N", 0.5, 0.0, 0.497], ["N", 0.6667, 0.3333, 0.497], ["N", 0.8333, 0.6667, 0.497], ["N", 0.8333, 0.1667, 0.497], ["Ga", 0.0, 0.5, 0.4578], ["Ga", 0.1667, 0.8333, 0.4578], ["Ga", 0.0, 0.0, 0.4578], ["Ga", 0.1667, 0.3333, 0.4578], ["Ga", 0.3333, 0.6667, 0.4578], ["Ga", 0.3333, 0.1667, 0.4578], ["Ga", 0.5, 0.5, 0.4578], ["Ga", 0.6667, 0.8333, 0.4578], ["Ga", 0.5, 0.0, 0.4578], ["Ga", 0.6667, 0.3333, 0.4578], ["Ga", 0.8333, 0.6667, 0.4578], ["Ga", 0.8333, 0.1667, 0.4578], ["N", 0.1667, 0.6667, 0.445], ["N", 0.3333, 1.0, 0.445], ["N", 0.1667, 0.1667, 0.445], ["N", 0.3333, 0.5, 0.445], ["N", 0.5, 0.8333, 0.445], ["N", 0.5, 0.3333, 0.445], ["N", 0.6667, 0.6667, 0.445], ["N", 0.8333, 1.0, 0.445], ["N", 0.6667, 0.1667, 0.445], ["N", 0.8333, 0.5, 0.445], ["N", 0.0, 0.8333, 0.445], ["N", 1.0, 0.3333, 0.445], ["Ga", 0.1667, 0.6667, 0.4058], ["Ga", 0.3333, 1.0, 0.4058], ["Ga", 0.1667, 0.1667, 0.4058], ["Ga", 0.3333, 0.5, 0.4058], ["Ga", 0.5, 0.8333, 0.4058], ["Ga", 0.5, 0.3333, 0.4058], ["Ga", 0.6667, 0.6667, 0.4058], ["Ga", 0.8333, 1.0, 0.4058], ["Ga", 0.6667, 0.1667, 0.4058], ["Ga", 0.8333, 0.5, 0.4058], ["Ga", 0.0, 0.8333, 0.4058], ["Ga", 1.0, 0.3333, 0.4058], ["N", 0.0, 0.5, 0.393], ["N", 0.1667, 0.8333, 0.393], ["N", 0.0, 0.0, 0.393], ["N", 0.1667, 0.3333, 0.393], ["N", 0.3333, 0.6667, 0.393], ["N", 0.3333, 0.1667, 0.393], ["N", 0.5, 0.5, 0.393], ["N", 0.6667, 0.8333, 0.393], ["N", 0.5, 0.0, 0.393], ["N", 0.6667, 0.3333, 0.393], ["N", 0.8333, 0.6667, 0.393], ["N", 0.8333, 0.1667, 0.393], ["Ga", 0.0, 0.5, 0.3538], ["Ga", 0.1667, 0.8333, 0.3538], ["Ga", 0.0, 0.0, 0.3538], ["Ga", 0.1667, 0.3333, 0.3538], ["Ga", 0.3333, 0.6667, 0.3538], ["Ga", 0.3333, 0.1667, 0.3538], ["Ga", 0.5, 0.5, 0.3538], ["Ga", 0.6667, 0.8333, 0.3538], ["Ga", 0.5, 0.0, 0.3538], ["Ga", 0.6667, 0.3333, 0.3538], ["Ga", 0.8333, 0.6667, 0.3538], ["Ga", 0.8333, 0.1667, 0.3538], ["N", 0.1667, 0.6667, 0.341], ["N", 0.3333, 1.0, 0.341], ["N", 0.1667, 0.1667, 0.341], ["N", 0.3333, 0.5, 0.341], ["N", 0.5, 0.8333, 0.341], ["N", 0.5, 0.3333, 0.341], ["N", 0.6667, 0.6667, 0.341], ["N", 0.8333, 1.0, 0.341], ["N", 0.6667, 0.1667, 0.341], ["N", 0.8333, 0.5, 0.341], ["N", 0.0, 0.8333, 0.341], ["N", 1.0, 0.3333, 0.341], ["H", 0.3333, 1.0, 0.3206], ["H", 0.1667, 0.1667, 0.3206], ["H", 0.3333, 0.5, 0.3206], ["H", 0.5, 0.8333, 0.3206], ["H", 0.6667, 0.6667, 0.3206], ["H", 0.6667, 0.1667, 0.3206], ["H", 0.8333, 0.5, 0.3206], ["H", 0.0, 0.8333, 0.3206], ["H", 1.0, 0.3333, 0.3206], ["Ga", 0.0007, 0.4929, 0.9981], ["Ga", 0.1691, 0.8252, 0.0017], ["Ga", 0.9992, 0.0006, 0.0088], ["Ga", 0.1685, 0.3334, 0.0011], ["Ga", 0.3392, 0.6678, 0.9938], ["Ga", 0.3371, 0.1701, 0.0024], ["Ga", 0.5004, 0.4981, 0.0041], ["Ga", 0.6714, 0.832, 0.9963], ["Ga", 0.5036, 0.0071, 0.9978], ["Ga", 0.6784, 0.3528, 0.9985], ["Ga", 0.8098, 0.6313, 0.0015], ["Ga", 0.8315, 0.1638, 0.9992], ["N", 0.1717, 0.66, 0.0118], ["N", 0.3333, 0.9994, 0.0126], ["N", 0.1682, 0.1662, 0.0144], ["N", 0.3357, 0.5025, 0.0123], ["N", 0.5052, 0.8375, 0.0098], ["N", 0.5049, 0.335, 0.0141], ["N", 0.6643, 0.666, 0.0134], ["N", 0.8305, 0.9978, 0.0138], ["N", 0.6692, 0.1756, 0.0106], ["N", 0.8446, 0.496, 0.0165], ["N", 0.9916, 0.8236, 0.0112], ["N", 0.0001, 0.3268, 0.0126], ["Ga", 0.1673, 0.6636, 0.0511], ["Ga", 0.3343, 0.9997, 0.0521], ["Ga", 0.1688, 0.1691, 0.0537], ["Ga", 0.3334, 0.502, 0.052], ["Ga", 0.4998, 0.8332, 0.0501], ["Ga", 0.502, 0.3338, 0.053], ["Ga", 0.667, 0.6682, 0.0526], ["Ga", 0.8298, 0.9997, 0.053], ["Ga", 0.6669, 0.1685, 0.0509], ["Ga", 0.8349, 0.4987, 0.0537], ["Ga", 0.999, 0.8293, 0.0526], ["Ga", 0.9992, 0.333, 0.0517], ["N", 0.0, 0.5, 0.0648], ["N", 0.1667, 0.8333, 0.0648], ["N", 0.0, 0.0, 0.0648], ["N", 0.1667, 0.3333, 0.0648], ["N", 0.3333, 0.6667, 0.0648], ["N", 0.3333, 0.1667, 0.0648], ["N", 0.5, 0.5, 0.0648], ["N", 0.6667, 0.8333, 0.0648], ["N", 0.5, 0.0, 0.0648], ["N", 0.6667, 0.3333, 0.0648], ["N", 0.8333, 0.6667, 0.0648], ["N", 0.8333, 0.1667, 0.0648], ["Ga", 0.0, 0.5, 0.104], ["Ga", 0.1667, 0.8333, 0.104], ["Ga", 0.0, 0.0, 0.104], ["Ga", 0.1667, 0.3333, 0.104], ["Ga", 0.3333, 0.6667, 0.104], ["Ga", 0.3333, 0.1667, 0.104], ["Ga", 0.5, 0.5, 0.104], ["Ga", 0.6667, 0.8333, 0.104], ["Ga", 0.5, 0.0, 0.104], ["Ga", 0.6667, 0.3333, 0.104], ["Ga", 0.8333, 0.6667, 0.104], ["Ga", 0.8333, 0.1667, 0.104], ["N", 0.1667, 0.6667, 0.1168], ["N", 0.3333, 1.0, 0.1168], ["N", 0.1667, 0.1667, 0.1168], ["N", 0.3333, 0.5, 0.1168], ["N", 0.5, 0.8333, 0.1168], ["N", 0.5, 0.3333, 0.1168], ["N", 0.6667, 0.6667, 0.1168], ["N", 0.8333, 1.0, 0.1168], ["N", 0.6667, 0.1667, 0.1168], ["N", 0.8333, 0.5, 0.1168], ["N", 0.0, 0.8333, 0.1168], ["N", 1.0, 0.3333, 0.1168], ["Ga", 0.1667, 0.6667, 0.156], ["Ga", 0.3333, 1.0, 0.156], ["Ga", 0.1667, 0.1667, 0.156], ["Ga", 0.3333, 0.5, 0.156], ["Ga", 0.5, 0.8333, 0.156], ["Ga", 0.5, 0.3333, 0.156], ["Ga", 0.6667, 0.6667, 0.156], ["Ga", 0.8333, 1.0, 0.156], ["Ga", 0.6667, 0.1667, 0.156], ["Ga", 0.8333, 0.5, 0.156], ["Ga", 0.0, 0.8333, 0.156], ["Ga", 1.0, 0.3333, 0.156], ["N", 0.0, 0.5, 0.1688], ["N", 0.1667, 0.8333, 0.1688], ["N", 0.0, 0.0, 0.1688], ["N", 0.1667, 0.3333, 0.1688], ["N", 0.3333, 0.6667, 0.1688], ["N", 0.3333, 0.1667, 0.1688], ["N", 0.5, 0.5, 0.1688], ["N", 0.6667, 0.8333, 0.1688], ["N", 0.5, 0.0, 0.1688], ["N", 0.6667, 0.3333, 0.1688], ["N", 0.8333, 0.6667, 0.1688], ["N", 0.8333, 0.1667, 0.1688], ["Ga", 0.0, 0.5, 0.208], ["Ga", 0.1667, 0.8333, 0.208], ["Ga", 0.0, 0.0, 0.208], ["Ga", 0.1667, 0.3333, 0.208], ["Ga", 0.3333, 0.6667, 0.208], ["Ga", 0.3333, 0.1667, 0.208], ["Ga", 0.5, 0.5, 0.208], ["Ga", 0.6667, 0.8333, 0.208], ["Ga", 0.5, 0.0, 0.208], ["Ga", 0.6667, 0.3333, 0.208], ["Ga", 0.8333, 0.6667, 0.208], ["Ga", 0.8333, 0.1667, 0.208], ["N", 0.1667, 0.6667, 0.2208], ["N", 0.3333, 1.0, 0.2208], ["N", 0.1667, 0.1667, 0.2208], ["N", 0.3333, 0.5, 0.2208], ["N", 0.5, 0.8333, 0.2208], ["N", 0.5, 0.3333, 0.2208], ["N", 0.6667, 0.6667, 0.2208], ["N", 0.8333, 1.0, 0.2208], ["N", 0.6667, 0.1667, 0.2208], ["N", 0.8333, 0.5, 0.2208], ["N", 0.0, 0.8333, 0.2208], ["N", 1.0, 0.3333, 0.2208], ["H", 0.3333, 1.0, 0.2413], ["H", 0.1667, 0.1667, 0.2413], ["H", 0.3333, 0.5, 0.2413], ["H", 0.5, 0.8333, 0.2413], ["H", 0.6667, 0.6667, 0.2413], ["H", 0.6667, 0.1667, 0.2413], ["H", 0.8333, 0.5, 0.2413], ["H", 0.0, 0.8333, 0.2413], ["H", 1.0, 0.3333, 0.2413], ["La", 0.4096, 0.9049, 0.8056], ["La", 0.263, 0.6872, 0.7405], ["La", 0.1496, 0.6459, 0.931], ["O", 0.384, 0.6949, 0.5999], ["La", 0.9476, 0.8198, 0.9555], ["O", 0.6457, 0.103, 0.8002], ["O", 0.2184, 0.4718, 0.9129], ["La", 0.001, 0.9938, 0.8886], ["O", 0.8929, 0.8815, 0.7069], ["O", 0.5131, 0.2952, 0.7109], ["O", 0.9184, 0.8018, 0.7752], ["O", 0.143, 0.8026, 0.6019], ["Be", 0.8709, 0.5311, 0.9529], ["O", 0.1929, 0.337, 0.9646], ["La", 0.0468, 0.5262, 0.8132], ["N", 0.2833, 0.678, 0.8208], ["O", 0.4149, 0.1869, 0.9072], ["La", 0.3311, 0.677, 0.8682], ["La", 0.4241, 0.0467, 0.8721], ["O", 0.8415, 0.5591, 0.7028], ["O", 0.39, 0.4985, 0.8529], ["O", 0.837, 0.7662, 0.8676], ["La", 0.6552, 0.097, 0.7512], ["La", 0.6502, 0.3005, 0.9248], ["O", 0.6119, 0.0924, 0.9026], ["N", 0.853, 0.0591, 0.7592], ["La", 0.8867, 0.7409, 0.6117], ["La", 0.1184, 0.3256, 0.7522], ["O", 0.0014, 0.9706, 0.5988], ["O", 0.4895, 0.2622, 0.8475], ["O", 0.9383, 0.0057, 0.8346], ["La", 0.6685, 0.3162, 0.8113], ["La", 0.6893, 0.7989, 0.7678], ["O", 0.6476, 0.734, 0.8156], ["O", 0.667, 0.6193, 0.7394], ["N", 0.5468, 0.2668, 0.6477], ["La", 0.0682, 0.1732, 0.6197], ["O", 0.6375, 0.4707, 0.893], ["O", 0.8638, 0.7063, 0.655], ["O", 0.8784, 0.3059, 0.8317], ["O", 0.8551, 0.1479, 0.6002], ["Be", 0.324, 0.5225, 0.9399], ["N", 0.8415, 0.5625, 0.8281], ["O", 0.2247, 0.1999, 0.7344], ["O", 0.712, 0.1398, 0.7071], ["N", 0.3187, 0.859, 0.907], ["O", 0.077, 0.1794, 0.6689], ["La", 0.7151, 0.6828, 0.6901], ["La", 0.0001, 0.2851, 0.9359], ["O", 0.6864, 0.8628, 0.6653], ["La", 0.703, 0.3212, 0.6859], ["N", 0.908, 0.6419, 0.9269], ["La", 0.6268, 0.5488, 0.8444], ["La", 0.376, 0.5457, 0.8029], ["La", 0.5889, 0.8659, 0.6219], ["N", 0.7244, 0.4988, 0.9692], ["O", 0.5655, 0.7489, 0.8958], ["La", 0.8873, 0.5889, 0.7483], ["La", 0.0698, 0.7571, 0.6818], ["O", 0.3495, 0.2121, 0.9667], ["La", 0.2698, 0.2094, 0.8262], ["Be", 0.8455, 0.9963, 0.9522], ["N", 0.5398, 0.0352, 0.6047], ["La", 0.0234, 0.3159, 0.8664], ["N", 0.8582, 0.0917, 0.8867], ["La", 0.8443, 0.0623, 0.6858], ["La", 0.3736, 0.3668, 0.8934], ["O", 0.1666, 0.6366, 0.6597], ["La", 0.3388, 0.027, 0.6243], ["La", 0.0539, 0.9585, 0.7408], ["O", 0.2271, 0.975, 0.8274], ["O", 0.6941, 0.352, 0.7646], ["La", 0.4909, 0.3879, 0.7503], ["N", 0.3168, 0.2028, 0.6031], ["N", 0.1365, 0.3236, 0.8036], ["O", 0.3602, 0.421, 0.6637], ["O", 0.2269, 0.985, 0.667], ["N", 0.7254, 0.8363, 0.9601], ["N", 0.6712, 0.5049, 0.5874], ["La", 0.6988, 0.8929, 0.8585], ["O", 0.8231, 0.1192, 0.9627], ["O", 0.0886, 0.5568, 0.866], ["La", 0.964, 0.818, 0.8215], ["O", 0.1727, 0.2018, 0.8708], ["O", 0.3488, 0.5026, 0.7576], ["N", 0.1162, 0.7842, 0.7293], ["O", 0.4998, 0.9092, 0.8501], ["La", 0.4796, 0.4053, 0.6239], ["La", 0.8897, 0.5603, 0.8805], ["N", 0.4851, 0.8489, 0.764], ["N", 0.3474, 0.6658, 0.9561], ["La", 0.304, 0.0214, 0.94], ["O", 0.9356, 0.4784, 0.5968], ["O", 0.1692, 0.3867, 0.5999], ["N", 0.9676, 0.4643, 0.961], ["O", 0.4781, 0.3862, 0.8006], ["O", 0.1579, 0.822, 0.9646], ["O", 0.0657, 0.5393, 0.7666], ["La", 0.3125, 0.2068, 0.6852], ["Be", 0.769, 0.1675, 0.895], ["O", 0.874, 0.278, 0.6577], ["La", 0.1587, 0.599, 0.6141], ["La", 0.534, 0.8835, 0.9315], ["La", 0.1486, 0.4237, 0.6732], ["N", 0.993, 0.0257, 0.9364], ["O", 0.1474, 0.4687, 0.7153], ["La", 0.7478, 0.2675, 0.6183], ["La", 0.8918, 0.1362, 0.8051], ["Be", 0.327, 0.3305, 0.9566], ["N", 0.854, 0.3367, 0.901], ["La", 0.6489, 0.6316, 0.9275], ["N", 0.4323, 0.4581, 0.9386], ["O", 0.4984, 0.0362, 0.961], ["O", 0.7058, 0.7961, 0.5964]]}, "structure_after_r2scan": {"lattice_angstrom": [[9.567, 5.524, 0.0], [-9.567, 5.524, 0.0], [0.0, 0.0, 49.939]], "sites_fractional": [["Ga", 0.9891, 0.4927, 0.5604], ["Ga", 0.1632, 0.8293, 0.5639], ["Ga", 0.9985, 0.9973, 0.5623], ["Ga", 0.1702, 0.3447, 0.5627], ["Ga", 0.351, 0.6742, 0.5627], ["Ga", 0.326, 0.1725, 0.5647], ["Ga", 0.5177, 0.5008, 0.5601], ["Ga", 0.6743, 0.8321, 0.5606], ["Ga", 0.5054, 0.0109, 0.5667], ["Ga", 0.6633, 0.352, 0.5601], ["Ga", 0.8107, 0.6432, 0.5571], ["Ga", 0.8381, 0.166, 0.5638], ["N", 0.1705, 0.6629, 0.5515], ["N", 0.33, 0.0007, 0.5519], ["N", 0.1604, 0.1692, 0.5498], ["N", 0.345, 0.5042, 0.5502], ["N", 0.5099, 0.8451, 0.5501], ["N", 0.4892, 0.3246, 0.5467], ["N", 0.664, 0.67, 0.5448], ["N", 0.8357, 0.0018, 0.5489], ["N", 0.672, 0.1786, 0.5518], ["N", 0.8348, 0.4966, 0.5446], ["N", 0.991, 0.8225, 0.5506], ["N", 0.9997, 0.3327, 0.5487], ["Ga", 0.1674, 0.6664, 0.511], ["Ga", 0.3339, 0.0011, 0.5117], ["Ga", 0.1665, 0.1675, 0.5107], ["Ga", 0.335, 0.5004, 0.5105], ["Ga", 0.5017, 0.836, 0.5107], ["Ga", 0.4979, 0.3314, 0.5088], ["Ga", 0.6657, 0.6674, 0.5074], ["Ga", 0.834, 0.0008, 0.51], ["Ga", 0.6676, 0.1682, 0.5114], ["Ga", 0.8338, 0.4991, 0.5073], ["Ga", 0.9995, 0.8324, 0.5105], ["Ga", 0.9995, 0.3324, 0.5101], ["N", 0.0, 0.5, 0.497], ["N", 0.1667, 0.8333, 0.497], ["N", 0.0, 0.0, 0.497], ["N", 0.1667, 0.3333, 0.497], ["N", 0.3333, 0.6667, 0.497], ["N", 0.3333, 0.1667, 0.497], ["N", 0.5, 0.5, 0.497], ["N", 0.6667, 0.8333, 0.497], ["N", 0.5, 0.0, 0.497], ["N", 0.6667, 0.3333, 0.497], ["N", 0.8333, 0.6667, 0.497], ["N", 0.8333, 0.1667, 0.497], ["Ga", 0.0, 0.5, 0.4578], ["Ga", 0.1667, 0.8333, 0.4578], ["Ga", 0.0, 0.0, 0.4578], ["Ga", 0.1667, 0.3333, 0.4578], ["Ga", 0.3333, 0.6667, 0.4578], ["Ga", 0.3333, 0.1667, 0.4578], ["Ga", 0.5, 0.5, 0.4578], ["Ga", 0.6667, 0.8333, 0.4578], ["Ga", 0.5, 0.0, 0.4578], ["Ga", 0.6667, 0.3333, 0.4578], ["Ga", 0.8333, 0.6667, 0.4578], ["Ga", 0.8333, 0.1667, 0.4578], ["N", 0.1667, 0.6667, 0.445], ["N", 0.3333, 1.0, 0.445], ["N", 0.1667, 0.1667, 0.445], ["N", 0.3333, 0.5, 0.445], ["N", 0.5, 0.8333, 0.445], ["N", 0.5, 0.3333, 0.445], ["N", 0.6667, 0.6667, 0.445], ["N", 0.8333, 1.0, 0.445], ["N", 0.6667, 0.1667, 0.445], ["N", 0.8333, 0.5, 0.445], ["N", 0.0, 0.8333, 0.445], ["N", 1.0, 0.3333, 0.445], ["Ga", 0.1667, 0.6667, 0.4058], ["Ga", 0.3333, 1.0, 0.4058], ["Ga", 0.1667, 0.1667, 0.4058], ["Ga", 0.3333, 0.5, 0.4058], ["Ga", 0.5, 0.8333, 0.4058], ["Ga", 0.5, 0.3333, 0.4058], ["Ga", 0.6667, 0.6667, 0.4058], ["Ga", 0.8333, 1.0, 0.4058], ["Ga", 0.6667, 0.1667, 0.4058], ["Ga", 0.8333, 0.5, 0.4058], ["Ga", 0.0, 0.8333, 0.4058], ["Ga", 1.0, 0.3333, 0.4058], ["N", 0.0, 0.5, 0.393], ["N", 0.1667, 0.8333, 0.393], ["N", 0.0, 0.0, 0.393], ["N", 0.1667, 0.3333, 0.393], ["N", 0.3333, 0.6667, 0.393], ["N", 0.3333, 0.1667, 0.393], ["N", 0.5, 0.5, 0.393], ["N", 0.6667, 0.8333, 0.393], ["N", 0.5, 0.0, 0.393], ["N", 0.6667, 0.3333, 0.393], ["N", 0.8333, 0.6667, 0.393], ["N", 0.8333, 0.1667, 0.393], ["Ga", 0.0, 0.5, 0.3538], ["Ga", 0.1667, 0.8333, 0.3538], ["Ga", 0.0, 0.0, 0.3538], ["Ga", 0.1667, 0.3333, 0.3538], ["Ga", 0.3333, 0.6667, 0.3538], ["Ga", 0.3333, 0.1667, 0.3538], ["Ga", 0.5, 0.5, 0.3538], ["Ga", 0.6667, 0.8333, 0.3538], ["Ga", 0.5, 0.0, 0.3538], ["Ga", 0.6667, 0.3333, 0.3538], ["Ga", 0.8333, 0.6667, 0.3538], ["Ga", 0.8333, 0.1667, 0.3538], ["N", 0.1667, 0.6667, 0.341], ["N", 0.3333, 1.0, 0.341], ["N", 0.1667, 0.1667, 0.341], ["N", 0.3333, 0.5, 0.341], ["N", 0.5, 0.8333, 0.341], ["N", 0.5, 0.3333, 0.341], ["N", 0.6667, 0.6667, 0.341], ["N", 0.8333, 1.0, 0.341], ["N", 0.6667, 0.1667, 0.341], ["N", 0.8333, 0.5, 0.341], ["N", 0.0, 0.8333, 0.341], ["N", 1.0, 0.3333, 0.341], ["H", 0.3333, 1.0, 0.3206], ["H", 0.1667, 0.1667, 0.3206], ["H", 0.3333, 0.5, 0.3206], ["H", 0.5, 0.8333, 0.3206], ["H", 0.6667, 0.6667, 0.3206], ["H", 0.6667, 0.1667, 0.3206], ["H", 0.8333, 0.5, 0.3206], ["H", 0.0, 0.8333, 0.3206], ["H", 1.0, 0.3333, 0.3206], ["Ga", 0.999, 0.4937, 0.998], ["Ga", 0.1636, 0.8242, 0.0013], ["Ga", 0.9983, 0.0015, 0.0074], ["Ga", 0.1674, 0.3349, 0.0005], ["Ga", 0.3355, 0.6685, 0.9935], ["Ga", 0.3371, 0.1725, 0.0023], ["Ga", 0.5009, 0.4975, 0.001], ["Ga", 0.6665, 0.832, 0.9961], ["Ga", 0.4983, 0.0076, 0.9978], ["Ga", 0.6756, 0.3492, 0.9991], ["Ga", 0.8067, 0.6277, 0.0024], ["Ga", 0.8284, 0.1626, 0.9996], ["N", 0.1693, 0.661, 0.012], ["N", 0.3284, 0.9991, 0.0126], ["N", 0.1669, 0.1674, 0.014], ["N", 0.3364, 0.5029, 0.0117], ["N", 0.5016, 0.8385, 0.0099], ["N", 0.5039, 0.336, 0.0143], ["N", 0.662, 0.6656, 0.0129], ["N", 0.8289, 0.9971, 0.0137], ["N", 0.6658, 0.1731, 0.0111], ["N", 0.8427, 0.4933, 0.017], ["N", 0.9887, 0.8236, 0.0118], ["N", 0.9985, 0.3266, 0.0124], ["Ga", 0.1672, 0.664, 0.051], ["Ga", 0.3335, 0.9996, 0.0518], ["Ga", 0.1682, 0.1689, 0.0532], ["Ga", 0.3343, 0.5022, 0.0512], ["Ga", 0.4992, 0.8333, 0.0499], ["Ga", 0.5018, 0.3347, 0.0528], ["Ga", 0.6657, 0.6676, 0.0521], ["Ga", 0.8301, 0.9994, 0.0526], ["Ga", 0.6662, 0.1682, 0.051], ["Ga", 0.8349, 0.4986, 0.0539], ["Ga", 0.9986, 0.8299, 0.0522], ["Ga", 0.9993, 0.3331, 0.0514], ["N", 0.0, 0.5, 0.0648], ["N", 0.1667, 0.8333, 0.0648], ["N", 0.0, 0.0, 0.0648], ["N", 0.1667, 0.3333, 0.0648], ["N", 0.3333, 0.6667, 0.0648], ["N", 0.3333, 0.1667, 0.0648], ["N", 0.5, 0.5, 0.0648], ["N", 0.6667, 0.8333, 0.0648], ["N", 0.5, 0.0, 0.0648], ["N", 0.6667, 0.3333, 0.0648], ["N", 0.8333, 0.6667, 0.0648], ["N", 0.8333, 0.1667, 0.0648], ["Ga", 0.0, 0.5, 0.104], ["Ga", 0.1667, 0.8333, 0.104], ["Ga", 0.0, 0.0, 0.104], ["Ga", 0.1667, 0.3333, 0.104], ["Ga", 0.3333, 0.6667, 0.104], ["Ga", 0.3333, 0.1667, 0.104], ["Ga", 0.5, 0.5, 0.104], ["Ga", 0.6667, 0.8333, 0.104], ["Ga", 0.5, 0.0, 0.104], ["Ga", 0.6667, 0.3333, 0.104], ["Ga", 0.8333, 0.6667, 0.104], ["Ga", 0.8333, 0.1667, 0.104], ["N", 0.1667, 0.6667, 0.1168], ["N", 0.3333, 1.0, 0.1168], ["N", 0.1667, 0.1667, 0.1168], ["N", 0.3333, 0.5, 0.1168], ["N", 0.5, 0.8333, 0.1168], ["N", 0.5, 0.3333, 0.1168], ["N", 0.6667, 0.6667, 0.1168], ["N", 0.8333, 1.0, 0.1168], ["N", 0.6667, 0.1667, 0.1168], ["N", 0.8333, 0.5, 0.1168], ["N", 0.0, 0.8333, 0.1168], ["N", 1.0, 0.3333, 0.1168], ["Ga", 0.1667, 0.6667, 0.156], ["Ga", 0.3333, 1.0, 0.156], ["Ga", 0.1667, 0.1667, 0.156], ["Ga", 0.3333, 0.5, 0.156], ["Ga", 0.5, 0.8333, 0.156], ["Ga", 0.5, 0.3333, 0.156], ["Ga", 0.6667, 0.6667, 0.156], ["Ga", 0.8333, 1.0, 0.156], ["Ga", 0.6667, 0.1667, 0.156], ["Ga", 0.8333, 0.5, 0.156], ["Ga", 0.0, 0.8333, 0.156], ["Ga", 1.0, 0.3333, 0.156], ["N", 0.0, 0.5, 0.1688], ["N", 0.1667, 0.8333, 0.1688], ["N", 0.0, 0.0, 0.1688], ["N", 0.1667, 0.3333, 0.1688], ["N", 0.3333, 0.6667, 0.1688], ["N", 0.3333, 0.1667, 0.1688], ["N", 0.5, 0.5, 0.1688], ["N", 0.6667, 0.8333, 0.1688], ["N", 0.5, 0.0, 0.1688], ["N", 0.6667, 0.3333, 0.1688], ["N", 0.8333, 0.6667, 0.1688], ["N", 0.8333, 0.1667, 0.1688], ["Ga", 0.0, 0.5, 0.208], ["Ga", 0.1667, 0.8333, 0.208], ["Ga", 0.0, 0.0, 0.208], ["Ga", 0.1667, 0.3333, 0.208], ["Ga", 0.3333, 0.6667, 0.208], ["Ga", 0.3333, 0.1667, 0.208], ["Ga", 0.5, 0.5, 0.208], ["Ga", 0.6667, 0.8333, 0.208], ["Ga", 0.5, 0.0, 0.208], ["Ga", 0.6667, 0.3333, 0.208], ["Ga", 0.8333, 0.6667, 0.208], ["Ga", 0.8333, 0.1667, 0.208], ["N", 0.1667, 0.6667, 0.2208], ["N", 0.3333, 1.0, 0.2208], ["N", 0.1667, 0.1667, 0.2208], ["N", 0.3333, 0.5, 0.2208], ["N", 0.5, 0.8333, 0.2208], ["N", 0.5, 0.3333, 0.2208], ["N", 0.6667, 0.6667, 0.2208], ["N", 0.8333, 1.0, 0.2208], ["N", 0.6667, 0.1667, 0.2208], ["N", 0.8333, 0.5, 0.2208], ["N", 0.0, 0.8333, 0.2208], ["N", 1.0, 0.3333, 0.2208], ["H", 0.3333, 1.0, 0.2413], ["H", 0.1667, 0.1667, 0.2413], ["H", 0.3333, 0.5, 0.2413], ["H", 0.5, 0.8333, 0.2413], ["H", 0.6667, 0.6667, 0.2413], ["H", 0.6667, 0.1667, 0.2413], ["H", 0.8333, 0.5, 0.2413], ["H", 0.0, 0.8333, 0.2413], ["H", 1.0, 0.3333, 0.2413], ["La", 0.3749, 0.9113, 0.8053], ["La", 0.2311, 0.6902, 0.7411], ["La", 0.1368, 0.6476, 0.9298], ["O", 0.3826, 0.6948, 0.5999], ["La", 0.9238, 0.8064, 0.9564], ["O", 0.6122, 0.1134, 0.7998], ["O", 0.2051, 0.4709, 0.9138], ["La", 0.9772, 0.9962, 0.8902], ["O", 0.8623, 0.8738, 0.7088], ["O", 0.485, 0.3539, 0.7046], ["O", 0.8807, 0.8065, 0.7754], ["O", 0.1427, 0.8081, 0.6014], ["Be", 0.8611, 0.5252, 0.9526], ["O", 0.1901, 0.3437, 0.9638], ["La", 0.0146, 0.525, 0.813], ["N", 0.2496, 0.6821, 0.8199], ["O", 0.3874, 0.192, 0.9083], ["La", 0.3091, 0.6829, 0.8668], ["La", 0.4114, 0.0585, 0.8738], ["O", 0.8171, 0.5624, 0.7034], ["O", 0.3598, 0.4996, 0.8524], ["O", 0.8025, 0.7746, 0.8697], ["La", 0.6168, 0.1041, 0.7511], ["La", 0.6199, 0.3129, 0.9269], ["O", 0.5913, 0.0997, 0.9031], ["N", 0.8182, 0.0708, 0.757], ["La", 0.8833, 0.7485, 0.6126], ["La", 0.0822, 0.329, 0.7518], ["O", 0.001, 0.981, 0.5995], ["O", 0.4517, 0.2547, 0.8467], ["O", 0.9133, 0.021, 0.8352], ["La", 0.631, 0.3235, 0.811], ["La", 0.6549, 0.8059, 0.7672], ["O", 0.6266, 0.7532, 0.8167], ["O", 0.6326, 0.6249, 0.7398], ["N", 0.5351, 0.2705, 0.6446], ["La", 0.0699, 0.1854, 0.6219], ["O", 0.6132, 0.4733, 0.8921], ["O", 0.8323, 0.7034, 0.6548], ["O", 0.844, 0.3046, 0.8334], ["O", 0.8522, 0.1542, 0.6011], ["Be", 0.3111, 0.5221, 0.9411], ["N", 0.8089, 0.568, 0.8277], ["O", 0.2003, 0.2071, 0.7349], ["O", 0.6588, 0.1332, 0.7061], ["N", 0.2996, 0.8692, 0.9082], ["O", 0.022, 0.1738, 0.6738], ["La", 0.6797, 0.6707, 0.6914], ["La", 0.9846, 0.2871, 0.9364], ["O", 0.6478, 0.8502, 0.6679], ["La", 0.667, 0.3241, 0.6855], ["N", 0.888, 0.636, 0.927], ["La", 0.6052, 0.568, 0.8448], ["La", 0.3453, 0.5503, 0.8021], ["La", 0.5852, 0.87, 0.6222], ["N", 0.7164, 0.4902, 0.9702], ["O", 0.5385, 0.7553, 0.8938], ["La", 0.852, 0.592, 0.7487], ["La", 0.0396, 0.7656, 0.6826], ["O", 0.3527, 0.2228, 0.9668], ["La", 0.2377, 0.2129, 0.8254], ["Be", 0.8354, 0.9957, 0.9529], ["N", 0.5301, 0.0335, 0.6045], ["La", 0.9971, 0.316, 0.8663], ["N", 0.8401, 0.1, 0.8907], ["La", 0.8003, 0.0448, 0.6916], ["La", 0.3487, 0.3709, 0.893], ["O", 0.1341, 0.6439, 0.6595], ["La", 0.3359, 0.0395, 0.6257], ["La", 0.0294, 0.9623, 0.7425], ["O", 0.1833, 0.9806, 0.8178], ["O", 0.6499, 0.3512, 0.7628], ["La", 0.4534, 0.3922, 0.7489], ["N", 0.3147, 0.2085, 0.6017], ["N", 0.1006, 0.3303, 0.8027], ["O", 0.2805, 0.3796, 0.6547], ["O", 0.1919, 0.9971, 0.6654], ["N", 0.7087, 0.8367, 0.9592], ["N", 0.6683, 0.5033, 0.5868], ["La", 0.6772, 0.9122, 0.8589], ["O", 0.813, 0.1183, 0.9633], ["O", 0.0672, 0.5581, 0.8677], ["La", 0.9305, 0.8262, 0.8205], ["O", 0.147, 0.2018, 0.8714], ["O", 0.315, 0.5087, 0.7572], ["N", 0.0899, 0.7938, 0.7301], ["O", 0.4716, 0.9152, 0.8495], ["La", 0.4654, 0.4106, 0.6232], ["La", 0.8641, 0.555, 0.8806], ["N", 0.4546, 0.8571, 0.7639], ["N", 0.3367, 0.6693, 0.9558], ["La", 0.2767, 0.0215, 0.9407], ["O", 0.9377, 0.4854, 0.5965], ["O", 0.16, 0.3871, 0.5985], ["N", 0.9647, 0.4687, 0.9613], ["O", 0.4432, 0.3903, 0.7999], ["O", 0.1409, 0.8159, 0.9646], ["O", 0.0249, 0.5351, 0.7664], ["La", 0.2613, 0.2114, 0.6855], ["Be", 0.7501, 0.1775, 0.8978], ["O", 0.8441, 0.3017, 0.6585], ["La", 0.1576, 0.6079, 0.6148], ["La", 0.5176, 0.8932, 0.9322], ["La", 0.085, 0.4173, 0.6732], ["N", 0.9854, 0.022, 0.9389], ["O", 0.1152, 0.4731, 0.7152], ["La", 0.7362, 0.2757, 0.6176], ["La", 0.8548, 0.1403, 0.8044], ["Be", 0.3255, 0.338, 0.9566], ["N", 0.8317, 0.3442, 0.9031], ["La", 0.6325, 0.6504, 0.9233], ["N", 0.4297, 0.4681, 0.9389], ["O", 0.4829, 0.0408, 0.9616], ["O", 0.702, 0.7975, 0.5963]]}, "definitions": "The barrier for holes is the channel's valence edge less the insulator's, and that for electrons is the insulator's conduction edge less the channel's. By our own rule, the glass's valence edge passes over one filled level for every 20 anions, which in oxides usually puts it 0.2 to 0.7 eV under the highest, and with nitrogen can put it further. Its conduction edge passes over up to as many empty levels that are spread over fewer than ten atoms.", "run_times": ["r²SCAN and HSE06 on the channel's crystal (4 atoms): 11 s on 16 vCPUs (Intel Xeon).", "melt, quench and vibrations of the glass with PET-MAD, 6 runs (95 atoms): 793 to 861 s each on 4 vCPUs (Intel Xeon).", "r²SCAN relaxation of the glass in the DFT code, 6 runs (95 atoms): 405 to 905 s each on 16 vCPUs (Intel Xeon).", "levels of the glass in the DFT code, once with HSE06 and twice with dielectric-dependent PBE0, 6 runs (95 atoms): 478 to 584 s each on 16 vCPUs (Intel Xeon).", "melt and quench of the insulator on the channel with PET-MAD, 10 runs (282 atoms): 1,206 to 2,234 s each on 16 vCPUs (AMD EPYC).", "r²SCAN relaxation of the stack in the DFT code, 10 runs (372 atoms): 878 to 3,690 s each on 16 vCPUs (Intel Xeon)."]}